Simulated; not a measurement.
{"material": "amorphous Zr₆₄Hf₃₆ oxide", "nominal_atomic_percent": {"Hf": 12.0, "O": 66.67, "Zr": 21.33}, "how_its_cells_were_made": "The learned potential PET-MAD-S 1.6 cooled 6 melts of about 100 atoms (starting temperature 4000 to 4500 K) at 88 to 98 K/ps, with its pressure corrected to DFT's, to 45% of their starting temperature, and then to 300 K in a few ps. VASP, in r²SCAN+rVV10 without spin, then relaxed each glass's atoms and volume at 0 K. Springs kept the hot anions from pairing. So fast a quench leaves more disorder than a real glass has, and the composition may really crystallise or unmix.", "cell": "Number 3 of 6. One cell's values scatter about the glass's.", "atoms_in_the_cell": {"Hf": 12, "O": 68, "Zr": 22}, "structure": {"method": "A learned potential's quench, last relaxed in r²SCAN+rVV10 by our DFT code.", "cubic_cell_side_angstrom": 10.806, "positions_angstrom": {"Hf": [[1.22, 3.18, 6.8], [0.71, 3.47, 2.8], [3.47, 3.44, 4.71], [2.11, 9.35, 0.29], [9.26, 0.62, 5.37], [9.75, 5.82, 1.67], [5.54, 8.11, 9.26], [7.91, 8.52, 1.63], [1.93, 4.92, 0.12], [1.19, 1.75, 10.02], [9.54, 0.63, 1.79], [5.68, 8.3, 4.0]], "O": [[7.95, 1.63, 1.19], [0.3, 0.08, 0.32], [9.11, 9.85, 2.83], [6.79, 8.4, 7.65], [3.79, 5.09, 1.13], [0.57, 3.3, 8.79], [6.18, 4.01, 0.51], [2.13, 1.82, 5.32], [3.16, 3.04, 10.33], [3.48, 5.24, 3.94], [5.44, 10.06, 5.23], [1.78, 5.89, 9.13], [5.93, 6.1, 9.75], [2.17, 7.09, 6.28], [10.65, 4.76, 7.05], [5.62, 10.36, 9.21], [10.38, 9.87, 7.3], [5.27, 3.25, 8.41], [5.06, 0.99, 7.35], [1.23, 5.27, 2.08], [10.23, 2.07, 6.46], [9.21, 7.84, 9.03], [5.33, 1.53, 0.11], [9.6, 5.85, 3.81], [8.15, 9.76, 5.81], [8.76, 6.34, 6.26], [8.6, 10.09, 0.32], [6.8, 5.06, 2.77], [8.12, 10.49, 8.63], [3.63, 8.51, 9.85], [1.49, 9.7, 2.32], [6.03, 6.85, 5.38], [7.58, 3.94, 7.37], [0.89, 4.1, 4.72], [0.19, 10.45, 4.64], [6.39, 8.24, 0.29], [2.6, 10.07, 4.94], [2.25, 7.44, 0.97], [8.53, 1.41, 3.68], [2.77, 0.39, 10.3], [10.78, 5.68, 10.79], [7.5, 7.54, 3.38], [9.97, 7.84, 1.65], [7.6, 3.67, 4.72], [2.75, 2.74, 2.82], [10.18, 1.19, 9.16], [4.32, 7.1, 7.77], [1.24, 7.23, 3.86], [2.46, 1.66, 7.94], [0.96, 8.76, 9.63], [6.43, 9.79, 2.64], [3.81, 7.74, 4.45], [0.18, 7.36, 7.36], [0.94, 3.11, 0.66], [5.68, 2.44, 2.74], [5.16, 4.37, 5.6], [9.54, 3.8, 2.15], [3.86, 0.25, 2.65], [0.31, 1.48, 2.78], [2.82, 4.32, 6.45], [2.52, 9.65, 7.43], [7.65, 2.26, 9.35], [4.69, 1.8, 5.06], [4.92, 7.31, 2.3], [7.58, 1.34, 6.44], [10.19, 8.12, 5.19], [8.87, 4.64, 9.31], [8.02, 6.43, 0.94]], "Zr": [[4.04, 6.24, 5.87], [8.89, 8.21, 6.99], [2.42, 7.64, 8.36], [0.07, 6.08, 5.45], [7.58, 5.72, 4.64], [6.64, 10.39, 7.16], [1.07, 9.07, 6.09], [3.35, 0.46, 6.36], [5.98, 6.09, 1.09], [7.63, 3.16, 2.75], [4.23, 1.47, 9.23], [5.54, 0.55, 3.52], [7.16, 0.59, 10.3], [2.93, 6.74, 2.73], [4.45, 3.08, 1.2], [6.16, 2.88, 6.5], [10.78, 8.68, 3.27], [9.3, 2.86, 8.19], [9.99, 9.91, 9.41], [6.78, 4.29, 9.31], [10.35, 6.01, 8.84], [2.01, 0.53, 3.46]]}}, "density": {"method": "The volume that VASP's r²SCAN+rVV10 gave after the learned potential's quench.", "known_error": "It was 4% from the measured density (root mean square) in 45 oxide glasses and dense films.", "g_per_cm3": 6.89}, "thermal_conductivity": {"method": "Calculated by the harmonic theory of Allen and Feldman, in r²SCAN+rVV10 without spin, by our plane-wave PAW DFT code. That relaxed the cell's atoms again at its volume, to 0.003 eV/Å, and found its force constants by perturbation theory, at 500 eV and Γ. They were interpolated to 4×4×4 wavevectors, with the long-ranged forces of the Born charges. A mode's diffusivity sums its couplings to the others by the heat flux, and we gave that sum's delta function a Gaussian's standard deviation of 1.1 meV, which is four spacings of the lower half of the modes. The modes have Bose–Einstein statistics, and the structure is frozen at every temperature. Anharmonicity, the long free paths of sound waves, any electrons' heat and a film's interfaces are left out.", "known_error": "It usually reads low, and it failed its check on films. For about 55 bulk oxide glasses at room temperature, it gave a median 0.8 of the measured value, and 0.65 to 1.1 for eight in ten. About a quarter of those were measured as diffusivities, which we multiplied by our own heat capacities. For 19 oxide and nitride films the median was 0.8 too, but that range was 0.5 to 1.6, and it predicted the changes between one laboratory's films no better than assuming none. In–Zn and In–Ga–Zn oxides read 0.45 to 0.75, and no oxide of Hf or Zr could be checked. Other temperatures are nearly unchecked, and the cold values can be much lower still, as Si₃N₄'s was at 100 K.", "cautions": ["Some of these results are doubtful; see the notes after them."], "at_300_k_w_per_m_k": 0.929, "along_x_y_and_z_at_300_k_w_per_m_k": [0.957, 0.937, 0.895], "by_temperature_w_per_m_k": {"100 K": 0.439, "150 K": 0.626, "200 K": 0.764, "250 K": 0.861, "300 K": 0.929, "400 K": 1.01, "500 K": 1.06, "600 K": 1.09}, "notes_on_the_results": {"cautions": ["In this cell, some interpolated modes away from Γ are imaginary, and are left out.", "In this cell, halving or doubling the Gaussian changes the value at 100 K by 13%."]}}, "dielectric_response": {"method": "Perturbation theory in r²SCAN+rVV10 by our DFT code, on a shifted 2×2×2 mesh, with the ions' part from the harmonic modes at Γ. One soft mode can dominate that part in a cell.", "known_error": "These weren't themselves checked against measurements. In 356 oxide cells both constants were a median 2% above those of a method in VASP, whose static constant erred by about 25% against measured oxides. That one was 1.6 to 1.8 times too high for five of nine films with much La or Zr, and only 0.4 to 0.6 of the four highest measured constants, those of Nb₂O₅, SrTa₂O₆, LaLuO₃ and a bismuth borate.", "electronic_dielectric_constant": 4.65, "static_dielectric_constant": 22.6, "mean_born_charges_e": {"Hf": 5.06, "O": -2.55, "Zr": 5.12}}, "run_times": ["r²SCAN+rVV10 relaxation, perturbation theory with a field and Allen–Feldman sums in our DFT code (102 atoms): 821 s on 16 vCPUs (AMD EPYC)."]}